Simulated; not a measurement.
{"formula": "Ti2MnNiRh2Al2", "space_group": "P-4m2", "property": "Bader charges", "method": {"name": "r²SCAN, with Bader's analysis of the density", "program": "our DFT code", "known_error": "In our tests on over 100 crystals, our DFT code's and VASP's mean charges of an element differed by 0.01 e in the median, and by about 0.3 e at most, in perchlorates, where our DFT code's match a calculation with all the electrons."}, "notes": ["Sites are numbered by element in the order of the structure's list, and are given only where an element's atoms differ by 0.05 e or more.", "A Bader charge is not an oxidation state: in a salt it's usually smaller, and in an alloy it also counts how the atoms share the space.", "Our own script averages the atoms' charges, and gives any maximum of the density on a bond between two like atoms of a non-metal or metalloid to those atoms.", "Electrons between the atoms, as in an electride, count as an atom's unless the density has a maximum there."], "caution": "The crystal's structure or ground state is in some doubt; see the notes after the results.", "structure": {"cell": {"a": 4.195, "c": 6.02}, "sites": [["Ti", "2g", 0, 0.5, 0.2412], ["Mn", "1a", 0, 0, 0], ["Ni", "1c", 0.5, 0.5, 0.5], ["Rh", "1b", 0.5, 0.5, 0], ["Rh", "1d", 0, 0, 0.5], ["Al", "2g", 0, 0.5, 0.7517]], "relaxed_in": "r²SCAN", "starting_structure": "a calculated one from the Open Quantum Materials Database"}, "values": {"mean_charges_e": {"Ti": 1.42, "Mn": -0.79, "Ni": -0.97, "Rh": -2.26, "Al": 1.71}, "charges_of_unlike_sites_e": {"Rh1": -2.36, "Rh2": -2.16}, "mean_basin_volumes_Å3": {"Ti": 9.1, "Mn": 14.9, "Ni": 15.4, "Rh": 22.1, "Al": 6.5}}, "ground_state": {"method": "r²SCAN", "program": "our DFT code", "energy_above_hull_meV_per_atom": 0, "magnetic_order": "ferrimagnetic", "kind_of_order_is_decided_in_this_method": false}, "notes_on_the_results": {"notes": ["The remaining notes are on the crystal's structure and ground state.", "DFT often gives a metal weak moments that the real one lacks, so this one's may not be real."]}, "run_times": {"this_property": ["Our DFT code, r²SCAN single point with Bader charges (8 atoms, 810 k-points, spin-polarised): 2.7 min on 4 vCPUs (AMD EPYC)."]}}